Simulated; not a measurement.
{"formula": "(N2H5)(N5)", "space_group": "P2_1/c", "property": "effective masses", "method": {"name": "r²SCAN+rVV10 without spin–orbit coupling or phonons, as the bare bands' conductivity masses, averaged over each edge's carriers at 300 K", "program": "The DFT code and BoltzTraP2 26.3.1"}, "notes": ["A carrier's mass is the harmonic mean over directions.", "The distance to the next band is the least at one k-point, among the states within 0.1 eV of the edge.", "Coordinates of k are in the reciprocal axes of the conventional cell.", "The remaining notes are on the crystal's structure and ground state.", "In a crystal of molecules, the gap in r²SCAN+rVV10 was typically 35 to 45% narrower than by G₀W₀ in our tests."], "caution": "Some of these results are doubtful; see the notes after them.", "structure": {"cell": {"a": 6.45, "b": 11.869, "c": 5.315, "beta": 97.6}, "sites": [["N", "4e", 0.0295, 0.1598, 0.059], ["N", "4e", 0.0512, 0.1086, 0.8441], ["N", "4e", 0.1996, 0.1407, 0.2193], ["N", "4e", 0.2343, 0.0583, 0.8709], ["N", "4e", 0.2759, 0.6471, 0.0744], ["N", "4e", 0.3264, 0.0777, 0.1032], ["N", "4e", 0.409, 0.6571, 0.878], ["H", "4e", 0.1242, 0.6506, -0.0152], ["H", "4e", 0.3075, 0.7166, 0.1943], ["H", "4e", 0.2961, 0.5732, 0.1796], ["H", "4e", 0.3946, 0.5839, 0.7757], ["H", "4e", 0.4404, 0.1604, 0.5333]], "relaxed_in": "r²SCAN+rVV10", "starting_structure": "a measured one from the Crystallography Open Database"}, "values": {"electron_mass_mₑ": 2.6, "electron_masses_by_direction_mₑ": {"at 17° from [10−1]": 2.1, "along b": 2.1, "at 6° from [101]": 4.8}, "electron_density_of_states_mass_mₑ": 2.6, "effective_density_of_conduction_states_at_300_K_per_cm3": 1.1e+20, "conduction_bottom_at": "Γ", "distance_to_the_next_conduction_band_eV": 0.08, "hole_mass_mₑ": 7.6, "hole_masses_by_direction_mₑ": {"along b": 5.0, "at 19° from c": 6.8, "at 19° from the normal to the bc plane": 22}, "hole_density_of_states_mass_mₑ": 10, "effective_density_of_valence_states_at_300_K_per_cm3": 8e+20, "valence_top_at": "near k = (0.37, 0, −0.11)", "distance_to_the_next_valence_band_eV": 0.0}, "ground_state": {"method": "r²SCAN+rVV10", "program": "dft", "energy_above_hull_meV_per_atom": 283, "magnetic_order": "none"}, "notes_on_the_results": {"notes": ["A check of the slopes at some points suggests that the interpolation makes the holes about 12% too heavy."], "on_the_method": {"known_error": "We have no test on crystals of molecules or on bands as narrow as its holes', whose masses depend strongly on the functional, and whose real carriers often hop as small polarons."}}, "run_times": {"this_property": ["r²SCAN+rVV10 single point with band energies, 7 runs (48 atoms, 24 k-points): from 6 s (bands at 1 k-point) to 29 s (bands at 320 k-points) on 16 vCPUs (AMD EPYC), summing to 2.2 min.", "BoltzTraP2, band interpolation and Boltzmann transport (48 atoms, 12 bands, 739 irreducible k-points): 28 s on 4 vCPUs (AMD EPYC).", "Together these used 37 vCPU-minutes."]}}